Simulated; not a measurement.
{"formula": "SrFePtO6", "space_group": "P312", "property": "refractive index and optical absorption", "method": {"name": "r²SCAN by independent particles, moved to HSE06's gap, without excitons, local fields, phonons or spin–orbit coupling", "program": "The DFT code for HSE06 without symmetry, with its own PAW data, and the DFT code for the rest", "known_error": "In our test on PbTe, whose gap spin–orbit coupling nearly closes, this method falsely made it a solar cell of 28% efficiency."}, "notes": ["Spin–orbit coupling, which is left out, may change the gap and this spectrum.", "The onsets share the error of HSE06's gap. In our tests on 44 magnetic insulators of 3d metals, HSE06 missed the measured gap, mostly an edge of absorption, by 0.7 eV on average, and was usually too wide.", "The remaining notes are on the crystal's structure and ground state.", "With spin–orbit coupling a gap in r²SCAN is usually too narrow, so it needn't be nearer the real one than the gap without.", "r²SCAN can choose the wrong magnetic order, or give one to a crystal that really has none."], "caution": "Some of these results are doubtful; see the notes after them.", "structure": {"cell": {"a": 5.059, "c": 5.377}, "sites": [["Sr", "1a", 0, 0, 0], ["Fe", "1d", "1/3", "2/3", 0.5], ["Pt", "1f", "2/3", "1/3", 0.5], ["O", "6l", 0.0181, 0.3837, 0.6938]], "relaxed_in": "r²SCAN", "starting_structure": "a calculated one from the Alexandria database"}, "values": {"refractive_index_at_long_wavelengths": 3.57, "electronic_permittivity": 13.5, "refractive_index_at_589_nm": 2.49, "refractive_index_at_589_nm_by_polarisation": {"across c": 2.49, "along c": 2.58}, "birefringence_at_long_wavelengths": 2.086, "birefringence_at_589_nm": 1.686, "abbe_number": null, "onset_of_direct_absorption_at_1_per_μm_eV": 0.84, "onset_above_band_gap_eV": 0.05, "onset_of_direct_absorption_at_10_per_μm_eV": 0.88, "direct_absorption_at_589_nm_per_μm": 35, "efficiency_of_an_ideal_solar_cell_0.5_μm_thick_by_direct_absorption_percent": 24.4}, "ground_state": {"method": "r²SCAN", "program": "dft", "energy_above_hull_meV_per_atom": 51, "magnetic_order": "antiferromagnetic", "kind_of_order_is_decided_in_this_method": false}, "notes_on_the_results": {"notes": ["Spin–orbit coupling takes much of r²SCAN's gap, so this spectrum, which lacks it, may be far from the real one.", "Every transition is moved up by 0.64 eV, which makes the least direct gap 0.84 eV, as in HSE06. The band gap in HSE06 is 0.79 eV, and without phonons nothing is absorbed between the two. The spectrum's run in the DFT code moved the transitions up by 0.45 eV, and our own script moved them from there to HSE06's direct gap, keeping their dipoles and finding the change in ε₁ by the Kramers–Kronig relation.", "Those HSE06 gaps are of the lowest state from five starts without symmetry, on the same structure, which wasn't relaxed in that state. The spectrum's shape is still that of r²SCAN's own state, whose orbitals may be filled another way, so it's less sure than usual, above all near the edge.", "The transition across r²SCAN's least direct gap is weak: its Kane energy 2|p|²/m is 0.10 eV, as a mean over polarisations (0.13 across c and 0.06 along c). No transition at that point up to 3.0 eV higher has a mean Kane energy of 1 eV. But absorption is strong just above that gap, so the transition across the least direct gap doesn't describe the edge.", "The polarisations' onsets lie close together: their spread, from where one reaches 1 per μm to where all do, is 0.02 eV.", "Up to 8 eV, the mean ε₂, smoothed by 0.1 eV, has 5 peaks, of which the lowest in energy and the most prominent are 26 at 1.0 eV, 7.1 at 2.1 eV, 5.1 at 4.7 eV and 8.6 at 6.4 eV.", "Light of 589 nm lies above the direct gap, so the index there is the real part of a complex one, which we haven't tested and which can change fast with the wavelength. The mean index doesn't rise from 656 nm to 486, where it is 2.91 and 1.99, so it has no Abbe number.", "The mean indices, the absorption, its onsets and the efficiency are from n and k averaged over the three principal polarisations, whose permittivities are the eigenvalues of the complex tensor. The electronic permittivity is the mean of those eigenvalues in the static limit, and so needn't be the mean index squared. At 589 nm the three polarisations have indices of 1.54, 2.70 and 3.23, and coefficients 4πk/λ of 48, 8.6 and 50 per μm. The calculated state has less symmetry than the space group, so the principal polarisations aren't those that the space group singles out, and this spectrum is that of one domain. A figure across c is from ε averaged over that plane. Where the polarisations differ much, a real film or powder can be far from their mean, depending on its grains' size and orientation. Strong transitions at lower photon energies push at least one polarisation's ε₁ near or below zero there. Local fields and those transitions' lifetimes would move and weaken that resonance, so the values at this wavelength are only rough.", "Sunlight (AM1.5G) offers 55.1 mA/cm² above the band gap of 0.79 eV, of which a film 500 nm thick on a mirror, with no reflection at its front, absorbs 52.4 by direct transitions. With only the radiative loss of a perfect absorber with that gap, a film's efficiency would be 24.4%. That is as uncertain as the absorption near the edge.", "The shift exceeds the gap that it corrects, so the strength of the absorption near the edge is uncertain. Where that absorption is strong, the index is uncertain too, even at long wavelengths. In a magnet one shift for all transitions is crude, and those within an ion's own shell, which colour many such crystals, are missing. Its magnetic order, with its orbitals, has less symmetry than the given structure, and so adds to any difference between polarisations. Domains, or warmth, would average that part out. If p, d or f levels of Pt form a band edge, spin–orbit coupling mixes them, which can brighten a weak or forbidden transition, though not one that parity forbids.", "The order of its spins splits polarisations that the given structure makes alike, so the spread of the onsets is unsure, and the birefringence may owe something to that order.", "HSE06 can hold up moments and open a false gap in a compound of a 4d or 5d metal that is really a metal, as many ruthenates and molybdates are.", "The remaining notes are on the crystal's structure and ground state.", "The magnetic order is undecided, since the states that were compared may fill their orbitals differently.", "In its magnetic order, a distortion strains the crystal by up to 0.9% and shifts atoms by up to 0.01 Å, which is averaged out in the structure that is given.", "Without a U, the gap in r²SCAN of a compound with moments on an open d shell can be several times too narrow."]}, "run_times": {"this_property": ["HSE06 single point with band energies, 3 runs (18 atoms, 36 k-points, spin-polarised): from 78 s (bands at 5 k-points) to 1.9 min (bands at 6 k-points) on 16 vCPUs (AMD EPYC), summing to 4.7 min.", "PBEsol+U single point, 6 runs (18 atoms, 12 k-points, spin-polarised): 8 to 11 s each on 4 vCPUs (AMD EPYC), summing to 58 s.", "PBEsol+U search for the lowest filling of the orbitals (18 atoms, 12 k-points, spin-polarised, light settings): 8 s on 4 vCPUs (AMD EPYC).", "HSE06 single point with band energies (18 atoms, 36 k-points, spin-polarised, from the usual start, bands at 11 k-points): 2.7 min on 16 vCPUs (Intel Xeon).", "HSE06 search for a lower state (18 atoms, 36 k-points, spin-polarised, without symmetry, with all 5 starts and their SCFs on moved atoms, bands at 38 k-points): 21 min on 16 vCPUs (Intel Xeon).", "r²SCAN single point with independent-particle optics (18 atoms, 500 k-points, 163 bands, k·p interpolation between the k-points, spin-polarised): 3.8 min on 16 vCPUs (AMD EPYC).", "r²SCAN single point with independent-particle optics (18 atoms, 500 k-points, 1 k-point for the optics, 51 empty bands, spin-polarised): 3.3 min on 16 vCPUs (AMD EPYC).", "Together these used 9.6 vCPU-hours.", "Of these, the runs added for an absorption spectrum (methods run: r²SCAN) used 1.9 vCPU-hours.", "A calculation may also rest on runs that weren't added for it."]}}